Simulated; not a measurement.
{"formula": "Ni5AlB2", "space_group": "Immm", "property": "relaxed structure and formation energy", "method": {"name": "r²SCAN", "program": "dft", "known_error": "On alloys and other crystals with few anions or none in our tests, it missed measured formation enthalpies by 0.05 eV per atom and volumes by 1.5% on average. Its competing phases and elements may have used any of our builds. Put on one zero, their energies agreed within 0.13 meV per atom in nine of ten, but about one magnetic run in fifty ended in another state."}, "notes": ["A learned potential took the relaxation's first steps, and DFT finished it. No distortion of lower symmetry was looked for, except any that an order of spins or orbitals brings, so the crystal may be unstable against one.", "The hull is built from a list of measured and predicted phases of these elements, in the same method. Most of those were relaxed by a learned potential and then loosely by DFT, which in a few left the potential's cell as it was.", "In our tests the cohesive energies of 22 transition metals missed by 0.4 eV per atom on average, and a compound carries its elements' errors in proportion.", "The states at the Fermi level are averaged over about 0.1 eV.", "A label such as Ni1 counts that element's sites, in the structure's order.", "The formation energy is relative to ferromagnetic fcc Ni, fcc Al and α-rhombohedral B.", "Our list of phases has no other structure of this formula, so none was compared."], "values": {"formation_energy_eV_per_atom": -0.314, "energy_above_hull_meV_per_atom": 86, "cohesive_energy_eV_per_atom": 5.22, "band_gap_eV": 0.0, "states_at_fermi_level_per_eV_per_atom": 0.42, "unenhanced_sommerfeld_coefficient_mJ_per_K2_per_mol_of_atoms": 0.99, "density_g_per_cm3": 7.13, "volume_Å3_per_atom": 9.96, "magnetic_order": "none", "dimensions_of_bonding": 3, "is_polar": false, "nearest_neighbours_Å": {"Ni–B": 2.0, "Ni–Al": 2.52}, "neighbours": {"Ni1": "2 B at 2.02 Å (180° apart), 8 Ni at 2.52 Å and 2 Al at 2.52 Å", "Ni2": "3 B (1 at 2.00 and 2 at 2.03 Å), 6 Ni at 2.47 to 2.57 Å and 2 Al at 2.54 Å", "Al": "10 Ni (2 at 2.52 and 8 at 2.54 Å)", "B": "7 Ni (2 at 2.00, 1 at 2.02 and 4 at 2.03 Å)"}, "shortest_distances_of_other_pairs_Å": {"Al–Al": 3.09}, "lowest_mixture_of_other_formulas": [{"formula": "Ni20Al3B6", "space_group": "Fm-3m", "share_of_atoms": 0.518, "formation_energy_eV_per_atom": -0.395, "structure_is_from": "the Materials Project"}, {"formula": "Ni12AlB8", "space_group": "Cmce", "share_of_atoms": 0.375, "formation_energy_eV_per_atom": -0.328, "structure_is_from": "the Materials Project"}, {"formula": "NiAl", "space_group": "Pm-3m", "share_of_atoms": 0.107, "formation_energy_eV_per_atom": -0.676, "structure_is_from": "the Materials Project"}], "energy_above_that_mixture_meV_per_atom": 86}, "structure": {"cell": {"a": 3.092, "b": 5.04, "c": 10.228}, "sites": [["Ni", "2a", 0, 0, 0], ["Ni", "8l", 0, 0.2547, 0.3477], ["Al", "2d", 0.5, 0, 0.5], ["B", "4i", 0, 0, 0.1973]], "relaxed_in": "r²SCAN", "before_relaxation": {"source": "a calculated one from the Alexandria database", "space_group": "Immm", "cell": {"a": 3.122, "b": 5.111, "c": 10.271}, "sites": [["Ni", "2a", 0, 0, 0], ["Ni", "8l", 0, 0.2548, 0.3481], ["Al", "2d", 0.5, 0, 0.5], ["B", "4i", 0, 0, 0.1976]]}}, "notes_on_the_results": {"notes": ["No lower state came from starting with parallel spins."]}, "run_times": {"relaxation_and_ground_state": ["The learned potential PET-OMat, first guess at the structure, which DFT may not use (8 atoms): 17 s on 4 vCPUs (Intel Xeon).", "r²SCAN single point, 5 runs (8 atoms): from 5 s (128 k-points, spin-polarised) to 13 s (1,080 k-points) on 4 vCPUs (AMD EPYC), summing to 44 s.", "r²SCAN relaxation, 2 runs (8 atoms): 7 s (480 k-points, 7 steps) and 12 s (1,080 k-points, 9 steps) on 16 vCPUs (AMD EPYC).", "r²SCAN single point with band energies (8 atoms, 648 k-points, bands at 478 k-points): 9 s on 16 vCPUs (AMD EPYC).", "Together these used 12 vCPU-minutes."]}}